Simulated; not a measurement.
{"formula": "CsAgCl2", "space_group": "P4/nmm", "property": "Seebeck coefficient against doping and temperature", "of": {"carriers": "holes"}, "method": {"name": "Boltzmann equation at a constant relaxation time, on HSE06's bands with spin–orbit coupling, as our own script fitted them to its levels and r²SCAN's", "program": "The DFT code and BoltzTraP2 26.3.1", "known_error": "In our only tests with gaps over 1 eV in r²SCAN, on three oxides and TiCoSb, whose gaps reach 2.2 eV, it fell short of all 14 measured coefficients, typically by a third. Our checks add no k-points between the lines that a note describes, so a value can occasionally be off by several times what they show, above all where many bands cross near an edge, as in a supercell."}, "notes": ["Each mass is that of one parabolic band with as many holes and the same conductivity or Seebeck coefficient.", "While one sign of carrier conducts, the coefficient depends on how the relaxation time changes with energy, and not on its length. The second set of values has scattering in proportion to the density of states, which in doped crystals missed measurements by more, nearly always falling short, and sometimes had the wrong sign.", "The highest power factor is sought among the dopings of 10¹⁷ to 10²¹ per cm³ that give the coefficient the carriers' own sign, and leave the Fermi level within 0.5 eV of the gap.", "Doping only moves the Fermi level in the static crystal's bands, which is crude at 10²¹ per cm³. Phonon drag and polarons are left out, and whether the crystal can be so doped or so heated isn't calculated.", "The remaining notes are on the crystal's structure and ground state.", "r²SCAN+rVV10 puts Cu's and Ag's filled d levels too high, so such a compound's gap is typically 1 to 2 eV too narrow, and can close."], "caution": "Some of these results are doubtful; see the notes after them.", "structure": {"origin_choice": 2, "cell": {"a": 5.001, "c": 9.742}, "sites": [["Cs", "2c", 0.25, 0.25, 0.2917], ["Ag", "2c", 0.25, 0.25, 0.8976], ["Cl", "2a", 0.75, 0.25, 0], ["Cl", "2c", 0.25, 0.25, 0.6408]], "relaxed_in": "r²SCAN+rVV10", "starting_structure": "a calculated one from the Materials Project"}, "values": {"net_doping_per_cm3": [1e+18, 1e+19, 1e+20, 1e+21], "seebeck_coefficient_microvolt_per_K": {"300 K": [672, 474, 275, 85], "600 K": [730, 531, 333, 136], "900 K": [762, 564, 366, 168]}, "seebeck_coefficient_with_scattering_by_density_of_states_microvolt_per_K": {"300 K": [669, 470, 272, 81], "600 K": [724, 525, 326, 129], "900 K": [751, 553, 354, 153]}, "seebeck_coefficient_by_axis_microvolt_per_K": {"a": {"300 K": [672, 474, 275, 85], "600 K": [730, 531, 333, 136], "900 K": [762, 564, 365, 167]}, "c": {"300 K": [null, null, null, null], "600 K": [null, null, null, null], "900 K": [null, null, null, null]}}, "conductivity_over_relaxation_time_1e18_per_ohm_m_s": {"300 K": [0.017, 0.17, 1.7, 17], "600 K": [0.016, 0.16, 1.6, 16], "900 K": [0.016, 0.16, 1.6, 16]}, "conductivity_over_relaxation_time_by_axis_1e18_per_ohm_m_s": {"a": {"300 K": [0.025, 0.25, 2.5, 25], "600 K": [0.025, 0.25, 2.5, 24], "900 K": [0.024, 0.24, 2.4, 23]}, "c": {"300 K": [null, null, null, null], "600 K": [null, null, null, null], "900 K": [null, null, null, null]}}, "fermi_level_below_the_valence_band_top_eV": {"300 K": [-0.15, -0.09, -0.03, 0.08], "600 K": [-0.34, -0.22, -0.09, 0.06], "900 K": [-0.54, -0.36, -0.18, 0.04]}, "conductivity_mass_in_electron_masses": {"300 K": [1.7, 1.7, 1.7, 1.7], "600 K": [1.7, 1.7, 1.7, 1.7], "900 K": [1.8, 1.8, 1.8, 1.8]}, "seebeck_mass_in_electron_masses": {"300 K": [4.0, 4.0, 3.9, 3.0], "600 K": [3.1, 3.1, 3.1, 2.7], "900 K": [2.7, 2.7, 2.6, 2.4]}, "highest_power_factor_over_relaxation_time_1e10_W_per_m_K2_s": {"300 K": 16, "600 K": 32, "900 K": 44}, "doping_at_that_power_factor_per_cm3": {"300 K": 3e+20, "600 K": 7e+20, "900 K": 9e+20}, "seebeck_coefficient_at_that_power_factor_microvolt_per_K": {"300 K": 170, "600 K": 172, "900 K": 174}, "gap_of_these_bands_eV": 3.77}, "ground_state": {"method": "r²SCAN+rVV10", "program": "dft", "energy_above_hull_meV_per_atom": 0, "magnetic_order": "none"}, "notes_on_the_results": {"notes": ["The bands are r²SCAN's, corrected by a fit to HSE06's own levels at 49 k-points. Near the edges the fit misses a point that is left out of it by about 1 meV, on average.", "The bands have a gap of 3.77 eV, against a gap of 2.92 eV in r²SCAN with spin–orbit coupling.", "Within 0.3 eV of their top, the valence bands have maxima at M (one valley, shared by 2 bands). Valleys with a barrier of under 15 meV between them count as one. Where two bands cross, the interpolation can make the crossing look like a valley.", "The sums count the calculated bands' states within 1.2 eV of the band edges, with BoltzTraP2's limit on the Fermi function's argument (fd._FD_XMAX) set to 60. For the second set, our script finds the mean squared velocity at each energy in bins of 0.005 meV, on up to eight randomly shifted k-meshes.", "BoltzTraP2 interpolated the bands from 355 k-points that symmetry leaves distinct, and misses further points near the edges by about 1 meV. The crystal's lattice planes lie up to 9.7 Å apart, so each k-point near a band edge was put on a line of 12 across the zone, at right angles to those planes. As a check, the sums were repeated with lines of half as many, and with a Fourier series that is smoother from one line to the next, each time with other random shifts. That changes the given tables of Seebeck coefficients and conductivities by 1% or less, with a coefficient's size taken as at least 86 μV/K and at most 500. Any that it changes by over 5%, or doesn't give, is null, as is an axis's coefficient wherever its conductivity is. So is any mass or power factor that rests on one, or itself changes by over 10%, or whose best doping isn't settled. The values along an axis are null wherever it conducts under 2% as well as the best, since the fit's errors of a few meV can exceed the bands' own dispersion along it.", "The values without an axis are for grains of all orientations side by side. It can conduct under 5% as well along c as it does at best, so the coefficient there is of little use."]}, "run_times": {"this_property": ["r²SCAN single point, 2 runs (8 atoms): 7 s (75 k-points) and 9 s (192 k-points) on 4 vCPUs (AMD EPYC).", "r²SCAN single point with band energies, 2 runs (8 atoms, 75 k-points): 6 s (bands at 6 k-points) and 11 s (bands at 43 k-points) on 4 vCPUs (AMD EPYC).", "r²SCAN+SOC single point with band energies, 4 runs (8 atoms, 75 k-points): from 6 s (bands at 30 k-points) to 35 s (bands at 112 k-points) on 16 vCPUs, summing to 64 s.", "r²SCAN+SOC single point with band energies (8 atoms, 75 k-points, bands at 6 k-points): 28 s on 4 vCPUs (Intel Xeon).", "Gaussian-process model of a hybrid's correction to the bands, 3 runs: 1 s each on 4 vCPUs (Intel Xeon), summing to 3 s.", "HSE06+SOC single point with band energies, 2 runs (8 atoms, 18 k-points, light settings): 59 s (bands at 19 k-points) and 65 s (bands at 24 k-points) on 16 vCPUs (AMD EPYC).", "r²SCAN+SOC single point with band energies, 2 runs (8 atoms, 75 k-points, bands at 89 k-points): 18 to 20 s each on 16 vCPUs (Intel Xeon).", "BoltzTraP2, band interpolation and Boltzmann transport, 3 runs (8 atoms, 8 bands): from 9 s (355 irreducible k-points) to 13 s (242 irreducible k-points) on 4 vCPUs (AMD EPYC), summing to 31 s.", "BoltzTraP2, band interpolation and search for valleys (8 atoms, 8 bands, 183 irreducible k-points): 3 s on 4 vCPUs (AMD EPYC).", "Together these used 67 vCPU-minutes."]}}